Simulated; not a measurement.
{"material": "amorphous Si₈₄B₁₀La₆ oxynitride with 67% N", "family": "silicate glasses and oxynitrides", "design": {"base": "Si", "second": "La", "second_percent": 6, "third": "B", "third_percent": 10, "fourth": null, "fourth_percent": 0, "nitrogen": 67}, "nominal_atomic_percent": {"B": 4.1, "La": 2.46, "N": 39.52, "O": 19.47, "Si": 34.45}, "method": "One cell of this glass, which learned potentials quenched from the melt and DFT then relaxed. One cell's values scatter about the glass's. Springs kept the hot anions from pairing. So fast a quench leaves more disorder than a real glass has, and the composition may really crystallise or unmix. VASP then calculated the cells in r²SCAN+rVV10 at one k-point, without spin. A cell counts as relaxed if no force is over 0.15 eV/Å. A learned potential proposes how the ions follow a strain or a field, and directions in which it slides are pinned. That can leave one cell's modulus a fifth too high. The moduli are Voigt's averages, an upper bound. Neighbours are counted within 1.32 times the cation's usual distance to its three nearest anions, and their means are over the cations. The mean bond length averages each kind of bond's median. The formation energy is from the elements' crystals and molecules, whose runs had their own cutoff and k-meshes, with no correction. The electrons' responses are plain r²SCAN's. The spectrum is of independent electrons on a finer mesh, with the empty bands raised by HSE06's shift. Tauc's line is fitted where α is 30,000 to 200,000 per cm, and no gap is given where it ends well below the cells' lowest transitions. The index is at 633 nm, from ε∞ in a finite field, with that spectrum's dispersion.", "check_against_measurements": {"summary": "Against measurements on dense films and bulk glasses of oxides and oxynitrides, this method's mean error, and its root-mean-square error in a change, were: density 1% low and 5% (45 cases); Young's modulus 18% low and 21% (29 cases); index 1% high and 3% (34 cases); dielectric constant κ 3% low and 37% (76 cases); Tauc gap 13% low and 23% (31 cases, and 1 with no value). Over amorphous materials of all sorts, they were 1% high and 2% for 50 bond lengths, and 1% high and 13% for 53 coordination numbers. No formation energy or thermal conductivity was compared.", "properties": {"density": {"bar": "met", "least_change_taken_as_resolved": "12%"}, "Young's modulus": {"bar": "missed, with an error in a change of 21% (23% among films), against a bar of 11% and 64% for predicting no change", "least_change_taken_as_resolved": "26%"}, "refractive index": {"bar": "missed, with an error in a change of 4.1% among films, against a bar of 3.5% and 19% for predicting no change", "least_change_taken_as_resolved": "7%"}, "dielectric constant κ": {"bar": "missed, with an error in a change of 37% (45% among films), against a bar of 15% and 90% for predicting no change", "least_change_taken_as_resolved": "57%"}, "Tauc gap": {"bar": "missed, with an error in a change of 23%, against a bar of 9% and 39% for predicting no change", "least_change_taken_as_resolved": "26%"}, "mean bond length": {"bar": "missed, with an error in a change of 2.7% among films, against a bar of 2% and 22% for predicting no change", "least_change_taken_as_resolved": "4%"}, "mean coordination number": {"bar": "missed, with an error in a change of 13% (15% among films), against a bar of 10% and 69% for predicting no change", "least_change_taken_as_resolved": "17%"}}}, "atoms_in_the_cell": {"B": 4, "La": 2, "N": 40, "O": 19, "Si": 35}, "density_g_per_cm3": 2.81, "youngs_modulus_gpa": 143.393, "mean_coordination": 3.951, "mean_bond_length_angstrom": 1.751, "formation_energy_ev_per_atom": -1.583, "static_dielectric_constant": 7.318, "refractive_index": 1.832, "tauc_gap_ev": 4.842, "bulk_modulus_gpa": 85.967, "shear_modulus_gpa": 58.672, "electronic_dielectric_constant": 3.278, "hse06_gap_between_levels_at_gamma_ev": 4.357, "failures": [], "structure_from_the_learned_potential": {"cubic_cell_side_angstrom": 10.897, "positions_angstrom": {"B": [[2.879, 8.861, 5.694], [1.014, 6.28, 1.667], [7.98, 2.057, 2.666], [4.806, 5.135, 2.062]], "La": [[9.419, 7.799, 2.128], [7.042, 10.363, 0.453]], "N": [[10.742, 4.422, 9.615], [9.602, 5.039, 4.972], [10.498, 8.465, 4.362], [6.594, 1.454, 10.233], [8.606, 5.052, 7.566], [1.216, 6.285, 4.629], [10.821, 5.48, 2.31], [8.035, 9.147, 8.709], [6.472, 7.979, 10.597], [7.487, 3.215, 5.616], [1.468, 6.611, 9.054], [4.797, 6.05, 0.951], [2.557, 10.405, 8.92], [4.029, 1.949, 9.091], [3.014, 8.345, 10.78], [6.454, 9.529, 6.518], [10.743, 6.752, 6.804], [4.61, 3.703, 6.488], [0.306, 3.446, 3.652], [8.303, 7.502, 5.849], [2.326, 6.73, 2.211], [1.142, 0.932, 4.816], [10.504, 2.651, 0.841], [9.584, 1.937, 5.605], [3.799, 5.671, 4.725], [6.302, 3.155, 8.073], [3.229, 8.281, 4.413], [0.608, 6.902, 0.422], [9.232, 10.167, 6.126], [1.841, 8.228, 6.616], [8.742, 3.147, 3.01], [0.293, 8.986, 9.323], [4.892, 8.213, 2.112], [7.304, 0.947, 2.48], [4.599, 10.719, 0.041], [7.813, 0.941, 7.658], [8.051, 9.386, 3.601], [3.405, 10.168, 6.038], [5.354, 10.252, 4.139], [0.735, 10.8, 6.984]], "O": [[9.232, 9.166, 0.236], [8.73, 2.828, 9.266], [4.383, 2.369, 0.802], [6.376, 5.498, 5.776], [5.131, 1.065, 6.676], [5.788, 5.251, 3.073], [2.568, 1.688, 7.151], [7.442, 6.869, 1.932], [3.799, 4.27, 2.324], [5.746, 7.565, 4.736], [2.067, 3.673, 0.38], [4.932, 9.087, 8.786], [2.338, 5.231, 6.94], [1.226, 1.952, 9.512], [7.154, 0.716, 5.086], [2.4, 2.126, 2.609], [6.28, 7.197, 7.717], [2.438, 3.311, 5.025], [9.543, 6.92, 9.607]], "Si": [[5.148, 10.559, 5.884], [1.238, 9.652, 8.077], [6.365, 8.265, 8.981], [7.029, 10.706, 3.759], [7.959, 1.653, 6.108], [10.525, 0.508, 5.79], [3.265, 4.444, 5.818], [0.477, 7.626, 5.464], [3.122, 3.068, 1.482], [4.771, 8.736, 3.703], [3.629, 7.368, 1.211], [8.995, 3.426, 4.776], [7.325, 2.068, 8.887], [7.93, 10.171, 7.312], [1.465, 6.517, 7.383], [6.357, 4.037, 6.588], [0.039, 6.074, 9.883], [9.223, 6.068, 6.374], [2.149, 0.467, 6.14], [4.911, 1.417, 10.488], [5.453, 5.885, 4.508], [0.68, 3.091, 10.573], [6.122, 7.205, 1.114], [3.855, 9.675, 9.9], [10.288, 3.541, 2.168], [4.787, 2.394, 7.608], [9.451, 8.589, 9.634], [8.979, 8.918, 4.961], [6.684, 7.824, 6.252], [0.13, 5.131, 4.008], [2.51, 1.267, 8.77], [2.677, 6.69, 3.919], [1.58, 2.391, 3.996], [9.321, 4.183, 8.715], [1.484, 7.913, 10.187]]}}, "structure_relaxed_by_dft": {"cubic_cell_side_angstrom": 10.862, "positions_angstrom": {"B": [[2.881, 8.844, 5.669], [1.025, 6.241, 1.662], [7.92, 2.102, 2.631], [4.776, 5.086, 2.064]], "La": [[9.405, 7.743, 2.121], [7.021, 10.291, 0.483]], "N": [[10.713, 4.401, 9.555], [9.569, 5.027, 4.971], [10.471, 8.45, 4.341], [6.593, 1.431, 10.227], [8.525, 5.037, 7.534], [1.218, 6.269, 4.618], [10.791, 5.455, 2.31], [8.013, 9.093, 8.669], [6.463, 7.909, 10.558], [7.448, 3.209, 5.604], [1.483, 6.588, 9.021], [4.787, 5.99, 0.945], [2.555, 10.365, 8.893], [4.022, 1.935, 9.076], [3.016, 8.315, 10.743], [6.422, 9.496, 6.497], [10.692, 6.749, 6.789], [4.607, 3.752, 6.529], [0.305, 3.428, 3.65], [8.268, 7.492, 5.816], [2.329, 6.707, 2.202], [1.131, 0.929, 4.797], [10.442, 2.659, 0.834], [9.545, 1.932, 5.566], [3.797, 5.668, 4.73], [6.3, 3.144, 8.077], [3.217, 8.275, 4.385], [0.611, 6.863, 0.424], [9.199, 10.147, 6.094], [1.843, 8.203, 6.597], [8.692, 3.183, 2.985], [0.291, 8.955, 9.295], [4.896, 8.158, 2.1], [7.233, 0.994, 2.468], [4.577, 10.69, 0.074], [7.786, 0.93, 7.641], [8.032, 9.391, 3.562], [3.399, 10.153, 6.014], [5.327, 10.241, 4.104], [0.725, 10.773, 6.97]], "O": [[9.189, 9.11, 0.238], [8.723, 2.803, 9.222], [4.396, 2.389, 0.812], [6.381, 5.507, 5.766], [5.11, 1.103, 6.634], [5.771, 5.194, 3.073], [2.553, 1.704, 7.133], [7.44, 6.8, 1.928], [3.747, 4.25, 2.344], [5.725, 7.548, 4.707], [2.057, 3.657, 0.366], [4.943, 9.082, 8.779], [2.271, 5.171, 6.897], [1.203, 1.93, 9.474], [7.109, 0.706, 5.084], [2.375, 2.081, 2.568], [6.235, 7.162, 7.687], [2.492, 3.263, 4.978], [9.509, 6.877, 9.579]], "Si": [[5.146, 10.552, 5.85], [1.235, 9.616, 8.045], [6.356, 8.228, 8.951], [6.998, 10.704, 3.729], [7.922, 1.652, 6.094], [10.49, 0.514, 5.77], [3.259, 4.424, 5.798], [0.48, 7.612, 5.446], [3.107, 3.05, 1.475], [4.751, 8.724, 3.672], [3.628, 7.32, 1.193], [8.953, 3.419, 4.755], [7.309, 2.042, 8.878], [7.903, 10.131, 7.281], [1.451, 6.488, 7.356], [6.372, 4.056, 6.614], [0.053, 6.045, 9.844], [9.175, 6.064, 6.35], [2.141, 0.477, 6.121], [4.91, 1.414, 10.475], [5.449, 5.859, 4.496], [0.665, 3.077, 10.53], [6.117, 7.131, 1.105], [3.847, 9.653, 9.882], [10.244, 3.559, 2.161], [4.776, 2.41, 7.602], [9.424, 8.547, 9.595], [8.948, 8.905, 4.926], [6.65, 7.796, 6.223], [0.134, 5.111, 4.014], [2.502, 1.258, 8.748], [2.679, 6.678, 3.909], [1.581, 2.372, 3.967], [9.28, 4.171, 8.671], [1.485, 7.888, 10.158]]}}, "run_times": ["melt and quench on the learned potential PET-MAD-S 1.6 (with VASP's single points, to correct its pressure), 6 runs (100 atoms): 3,935 to 10,123 s each on 4 vCPUs (AMD EPYC, Intel Xeon).", "r²SCAN+rVV10 relaxation in VASP, 6 runs (100 atoms): 327 to 1,497 s each on 16 vCPUs (AMD EPYC, Intel Xeon).", "r²SCAN response to a field in VASP, 4 runs (100 atoms): 757 to 1,715 s each on 16 vCPUs (AMD EPYC, Intel Xeon).", "r²SCAN+rVV10 force constants in VASP, 4 runs (100 atoms): 401 to 630 s each on 16 vCPUs (AMD EPYC, Intel Xeon).", "r²SCAN+rVV10 elastic constants in VASP, 6 runs (100 atoms): 627 to 1,756 s each on 16 vCPUs (AMD EPYC, Intel Xeon).", "HSE06 levels in VASP, 4 runs (100 atoms): 141 to 226 s each on 16 vCPUs (AMD EPYC, Intel Xeon).", "r²SCAN optical spectrum in VASP, 4 runs (100 atoms): 419 to 682 s each on 16 vCPUs (AMD EPYC, Intel Xeon)."]}